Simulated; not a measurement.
{"material": "Tl(0001) on Si₃N₄(10−10) (β-silicon nitride structure)", "family": "metal films on covalent crystals", "design": {"metal": "Tl(0001)", "substrate": "Si3N4(10-10)"}, "interface": "Tl(0001) on Si₃N₄(10−10) (β-silicon nitride structure)", "metal_structure": "hcp", "model": "A clean film on a clean face, at 0 K. It is strained to a common cell with at least six of its atoms to a layer, and never to a smaller one or a multiple of that, even where the two lattices match, so it usually meets the face at many different sites. The work of adhesion is the work to part them, or twice the metal's surface energy if that is less. The contact angle follows from it by the Young–Dupré equation.", "method": "r²SCAN+rVV10 with PAW at 450 eV, in the DFT code. The learned potential PET-MAD searched for the face's reconstruction and the film's placing, and DFT relaxed the lowest that it found, with the ceramic's lower half held and the film's outer layers rigid. There is no dipole correction. Each material's crystal and surface energy, and an insulator's band edges, were calculated once beforehand, and aren't among this design's timed runs.", "check_against_measurements": {"summary": "This method failed its check. The work of adhesion was compared with published wetting, mostly read at second hand. Nearly all is of liquid drops, whose works were divided by 0.78, the median ratio of the liquids' measured tensions to the calculated surface energies. On 27 pairs, changes were 0.65 J/m² off, where 0.45 was allowed and predicting none gives 0.61, and the values were 0.7 J/m² too high on average, perhaps because the measured faces were oxidised. Changes of metal on one crystal were 0.44 off, against 0.70, and changes of crystal 0.92, against 0.36. The angle was not scored, and the height and the barrier are unchecked. Only six of the listed crystals were compared, and no film of Sb, Bi or a compound.", "properties": {}}, "known_limit": "The work to part is the strained film's, while the metal's surface energy is the unstrained one. The contact angle, the cap on the work of adhesion and any interface energy therefore mix the two, and may be biased where the strain changes the film's area by over 5%, as it does in this cell. The size of that bias wasn't calculated.", "work_of_adhesion_J_per_m2": 0.94, "work_to_part_J_per_m2": 1.26, "work_to_part_before_sides_relax_J_per_m2": 2.16, "work_to_part_by_PET_MAD_J_per_m2": 0.49, "given_back_as_sides_relax_J_per_m2": {"film": 0.15, "ceramic": 0.75}, "contact_angle_degrees": 0, "metal_surface_energy_J_per_m2": 0.47, "ceramic_surface_energy_mean_of_both_faces_J_per_m2": 2.86, "first_layer_above_highest_ceramic_atom_angstrom": 2.15, "first_layer_to_nearest_ceramic_atom": {"Tl–Si": {"least_angstrom": 2.71, "mean_angstrom": 3.04, "film_atoms": 9, "film_atoms_near_the_least": 5, "near_means_within_angstrom": 0.35}, "Tl–N": {"least_angstrom": 2.41, "mean_angstrom": 3.01, "film_atoms": 9, "film_atoms_near_the_least": 3, "near_means_within_angstrom": 0.35}}, "in_the_top_angstrom_of_a_cell_of_the_bare_face": "3 N and 3 Si", "area_angstrom2": 88.2, "film_principal_strains": [-0.0325, -0.0389], "angle_as_laid_between_film_shortest_in_plane_bond_and_face_shortest_repeat_degrees": 30.2, "k_mesh": [5, 2, 1], "electron_barrier_with_HSE06_edges_eV": 3.73, "ceramic_HSE06_gap_on_its_mesh_eV": 5.77, "barrier_range_over_the_middle_atoms_eV": 0.94, "barrier_definition": "The bulk's HSE06 conduction edge, lined up on the electrostatic potential at the slab's middle atoms, less the slab's r²SCAN+rVV10 Fermi level. The range is the span of those atoms' line-ups. That span is between single sites of a thin, relaxed slab, and isn't the mean's error. In 173 test designs the innermost atoms alone moved the mean by at most about 0.25 eV.", "bulk_HSE06_and_r2SCAN_edges_seconds_on_16_CPUs": 40, "structure_relaxed_by_PET_MAD": {"cell_angstrom": [[0.0, -5.808, 0.0], [15.19, -2.904, 0.0], [0.0, 0.0, 33.879]], "elements": ["Si", "Si", "Si", "Si", "N", "N", "N", "N", "N", "N", "N", "N", "N", "N", "N", "N", "Si", "Si", "Si", "Si", "Si", "Si", "Si", "Si", "N", "N", "N", "N", "N", "N", "N", "N", "Si", "Si", "Si", "Si", "Si", "Si", "Si", "Si", "N", "N", "N", "N", "N", "N", "N", "N", "N", "N", "N", "N", "Si", "Si", "Si", "Si", "Si", "Si", "Si", "Si", "N", "N", "N", "N", "N", "N", "N", "N", "N", "N", "N", "N", "Si", "Si", "Si", "Si", "Si", "Si", "Si", "Si", "N", "N", "N", "N", "N", "N", "N", "N", "Si", "Si", "Si", "Si", "Si", "Si", "Si", "Si", "N", "N", "N", "N", "N", "N", "N", "N", "N", "N", "N", "N", "Si", "Si", "Si", "Si", "Tl", "Tl", "Tl", "Tl", "Tl", "Tl", "Tl", "Tl", "Tl", "Tl", "Tl", "Tl", "Tl", "Tl", "Tl", "Tl", "Tl", "Tl", "Tl", "Tl", "Tl", "Tl", "Tl", "Tl", "Tl", "Tl", "Tl", "Tl", "Tl", "Tl", "Tl", "Tl", "Tl", "Tl", "Tl", "Tl"], "positions_angstrom": [[0.698, -5.082, 6.013], [0.698, -2.178, 6.013], [8.293, -5.082, 6.013], [8.293, -2.178, 6.013], [4.242, -3.631, 5.623], [4.242, -6.535, 5.623], [11.837, -3.631, 5.623], [11.837, -6.535, 5.623], [1.372, -3.63, 5.5], [1.372, -0.726, 5.5], [8.967, -3.63, 5.5], [8.967, -6.534, 5.5], [6.648, -5.082, 6.26], [6.648, -2.178, 6.26], [14.243, -5.082, 6.26], [14.243, -7.986, 6.26], [5.643, -3.63, 6.452], [5.643, -6.534, 6.452], [13.238, -3.63, 6.452], [13.238, -6.534, 6.452], [2.881, -3.63, 6.474], [2.881, -0.726, 6.474], [10.476, -3.63, 6.474], [10.476, -6.534, 6.474], [2.332, -5.082, 7.446], [2.332, -2.178, 7.446], [9.928, -5.082, 7.446], [9.928, -2.178, 7.446], [5.246, -3.63, 8.165], [5.246, -6.534, 8.165], [12.841, -3.63, 8.165], [12.841, -6.534, 8.165], [5.169, -5.082, 9.063], [5.169, -2.178, 9.063], [12.764, -5.082, 9.063], [12.764, -7.986, 9.063], [2.176, -5.082, 9.233], [2.176, -2.178, 9.233], [9.771, -5.082, 9.233], [9.771, -2.178, 9.233], [1.316, -3.63, 9.655], [1.316, -0.726, 9.655], [8.911, -3.63, 9.655], [8.911, -6.534, 9.655], [6.558, -5.082, 10.09], [6.558, -2.178, 10.09], [14.153, -5.082, 10.09], [14.153, -7.986, 10.09], [3.72, -5.082, 10.01], [3.72, -2.178, 10.01], [11.315, -5.082, 10.01], [11.315, -2.178, 10.01], [7.383, -3.63, 10.495], [7.383, -6.534, 10.495], [14.978, -3.63, 10.495], [14.978, -6.534, 10.495], [3.94, -5.083, 11.714], [3.94, -2.179, 11.714], [11.534, -5.083, 11.714], [11.535, -7.987, 11.715], [7.624, -3.628, 12.23], [7.624, -6.532, 12.23], [0.028, -0.725, 12.23], [0.028, -3.627, 12.23], [4.76, -3.631, 12.17], [4.76, -6.535, 12.17], [12.356, -3.632, 12.172], [12.356, -6.534, 12.172], [2.427, -5.083, 12.591], [2.427, -2.179, 12.596], [10.022, -5.083, 12.592], [10.022, -2.179, 12.593], [1.566, -3.633, 12.983], [1.566, -0.726, 12.983], [9.162, -3.633, 12.983], [9.162, -6.535, 12.983], [6.169, -3.636, 13.151], [6.169, -6.533, 13.152], [13.765, -3.634, 13.152], [13.765, -6.535, 13.152], [6.122, -5.084, 14.086], [6.125, -2.18, 14.079], [13.73, -5.084, 14.092], [13.717, -7.988, 14.079], [1.384, -3.638, 14.801], [1.384, -0.723, 14.801], [8.985, -3.634, 14.802], [8.984, -6.535, 14.802], [0.79, -5.084, 15.758], [0.802, -2.18, 15.723], [8.385, -5.084, 15.756], [8.399, -2.18, 15.73], [5.63, -5.083, 15.76], [5.606, -2.179, 15.734], [13.216, -5.083, 15.76], [13.208, -7.987, 15.738], [4.619, -3.632, 15.951], [4.619, -6.534, 15.951], [12.215, -3.633, 15.953], [12.215, -6.534, 15.953], [2.304, -5.085, 16.737], [2.306, -2.181, 16.725], [9.903, -5.085, 16.736], [9.901, -2.182, 16.73], [7.026, -5.076, 16.642], [7.021, -2.174, 16.604], [14.635, -5.078, 16.627], [14.602, -7.981, 16.629], [2.952, -3.635, 16.147], [2.953, -0.727, 16.149], [10.546, -3.636, 16.145], [10.547, -6.535, 16.147], [3.523, -2.225, 19.985], [1.808, -5.123, 19.932], [0.082, -2.191, 19.212], [6.929, -2.2, 19.142], [5.237, -5.116, 19.755], [10.282, -2.22, 19.988], [8.573, -5.115, 19.692], [13.754, -7.994, 19.276], [11.991, -5.119, 19.934], [3.567, -4.189, 22.83], [1.848, -1.276, 22.807], [0.146, -4.113, 22.714], [6.931, -4.118, 22.668], [5.277, -1.246, 22.759], [10.302, -4.191, 22.826], [8.591, -7.053, 22.772], [13.718, -4.108, 22.662], [12.023, -7.076, 22.802], [3.592, -2.218, 25.621], [1.904, -5.122, 25.621], [0.216, -2.218, 25.621], [6.967, -2.218, 25.621], [5.279, -5.122, 25.621], [10.343, -2.218, 25.621], [8.655, -5.122, 25.621], [13.718, -8.026, 25.621], [12.031, -5.122, 25.621], [3.592, -4.154, 28.379], [1.904, -1.25, 28.379], [0.216, -4.154, 28.379], [6.967, -4.154, 28.379], [5.279, -1.25, 28.379], [10.343, -4.154, 28.379], [8.655, -7.058, 28.379], [13.718, -4.154, 28.379], [12.031, -7.058, 28.379]]}, "structure_relaxed_by_DFT": {"cell_angstrom": [[0.0, -5.808, 0.0], [15.19, -2.904, 0.0], [0.0, 0.0, 33.879]], "elements": ["Si", "Si", "Si", "Si", "N", "N", "N", "N", "N", "N", "N", "N", "N", "N", "N", "N", "Si", "Si", "Si", "Si", "Si", "Si", "Si", "Si", "N", "N", "N", "N", "N", "N", "N", "N", "Si", "Si", "Si", "Si", "Si", "Si", "Si", "Si", "N", "N", "N", "N", "N", "N", "N", "N", "N", "N", "N", "N", "Si", "Si", "Si", "Si", "Si", "Si", "Si", "Si", "N", "N", "N", "N", "N", "N", "N", "N", "N", "N", "N", "N", "Si", "Si", "Si", "Si", "Si", "Si", "Si", "Si", "N", "N", "N", "N", "N", "N", "N", "N", "Si", "Si", "Si", "Si", "Si", "Si", "Si", "Si", "N", "N", "N", "N", "N", "N", "N", "N", "N", "N", "N", "N", "Si", "Si", "Si", "Si", "Tl", "Tl", "Tl", "Tl", "Tl", "Tl", "Tl", "Tl", "Tl", "Tl", "Tl", "Tl", "Tl", "Tl", "Tl", "Tl", "Tl", "Tl", "Tl", "Tl", "Tl", "Tl", "Tl", "Tl", "Tl", "Tl", "Tl", "Tl", "Tl", "Tl", "Tl", "Tl", "Tl", "Tl", "Tl", "Tl"], "positions_angstrom": [[0.698, -5.082, 6.013], [0.698, -2.178, 6.013], [8.293, -5.082, 6.013], [8.293, -2.178, 6.013], [4.242, -3.631, 5.623], [4.242, -6.535, 5.623], [11.837, -3.631, 5.623], [11.837, -6.535, 5.623], [1.372, -3.63, 5.5], [1.372, -0.726, 5.5], [8.967, -3.63, 5.5], [8.967, -6.534, 5.5], [6.648, -5.082, 6.26], [6.648, -2.178, 6.26], [14.243, -5.082, 6.26], [14.243, -7.986, 6.26], [5.643, -3.63, 6.452], [5.643, -6.534, 6.452], [13.238, -3.63, 6.452], [13.238, -6.534, 6.452], [2.881, -3.63, 6.474], [2.881, -0.726, 6.474], [10.476, -3.63, 6.474], [10.476, -6.534, 6.474], [2.332, -5.082, 7.446], [2.332, -2.178, 7.446], [9.928, -5.082, 7.446], [9.928, -2.178, 7.446], [5.246, -3.63, 8.165], [5.246, -6.534, 8.165], [12.841, -3.63, 8.165], [12.841, -6.534, 8.165], [5.169, -5.082, 9.063], [5.169, -2.178, 9.063], [12.764, -5.082, 9.063], [12.764, -7.986, 9.063], [2.176, -5.082, 9.233], [2.176, -2.178, 9.233], [9.771, -5.082, 9.233], [9.771, -2.178, 9.233], [1.316, -3.63, 9.655], [1.316, -0.726, 9.655], [8.911, -3.63, 9.655], [8.911, -6.534, 9.655], [6.558, -5.082, 10.09], [6.558, -2.178, 10.09], [14.153, -5.082, 10.09], [14.153, -7.986, 10.09], [3.72, -5.082, 10.01], [3.72, -2.178, 10.01], [11.315, -5.082, 10.01], [11.315, -2.178, 10.01], [7.383, -3.63, 10.495], [7.383, -6.534, 10.495], [14.978, -3.63, 10.495], [14.978, -6.534, 10.495], [3.956, -5.075, 11.728], [3.956, -2.17, 11.728], [11.551, -5.075, 11.731], [11.551, -7.978, 11.731], [7.595, -3.623, 12.21], [7.593, -6.527, 12.212], [-0.006, -0.72, 12.212], [-0.005, -3.624, 12.214], [4.78, -3.622, 12.196], [4.78, -6.526, 12.199], [12.376, -3.623, 12.202], [12.376, -6.527, 12.204], [2.387, -5.073, 12.433], [2.387, -2.167, 12.433], [9.984, -5.072, 12.44], [9.984, -2.167, 12.438], [1.569, -3.62, 12.909], [1.566, -0.716, 12.911], [9.165, -3.619, 12.916], [9.164, -6.524, 12.92], [6.187, -3.619, 13.221], [6.186, -6.524, 13.226], [13.78, -3.622, 13.232], [13.78, -6.526, 13.234], [6.136, -5.067, 14.169], [6.138, -2.171, 14.17], [13.734, -5.072, 14.185], [13.734, -7.979, 14.185], [1.416, -3.616, 14.622], [1.404, -0.712, 14.623], [9.005, -3.613, 14.629], [9.008, -6.52, 14.633], [1.322, -5.066, 15.581], [1.322, -2.166, 15.581], [8.911, -5.061, 15.59], [8.91, -2.168, 15.597], [6.058, -5.07, 15.91], [6.062, -2.155, 15.911], [13.658, -5.061, 15.931], [13.659, -7.984, 15.931], [5.189, -3.612, 16.397], [5.188, -6.517, 16.347], [12.777, -3.618, 16.39], [12.804, -6.522, 16.401], [2.787, -5.072, 16.56], [2.787, -2.157, 16.558], [10.381, -5.073, 16.566], [10.385, -2.161, 16.568], [7.581, -5.052, 16.614], [7.582, -2.154, 16.626], [15.193, -5.06, 16.625], [15.194, -7.976, 16.626], [3.585, -3.615, 17.024], [3.619, -0.711, 17.033], [11.185, -3.619, 17.05], [11.2, -6.52, 17.012], [3.168, -3.537, 19.699], [0.919, -6.504, 18.662], [-0.207, -3.603, 18.631], [6.656, -3.532, 18.874], [4.65, -6.446, 19.589], [9.798, -3.476, 19.592], [7.98, -6.448, 18.538], [13.005, -9.323, 19.489], [11.532, -6.392, 19.695], [3.477, -5.152, 22.363], [1.788, -2.059, 22.152], [0.109, -4.994, 22.18], [6.833, -5.068, 22.122], [5.199, -2.278, 22.272], [10.241, -5.096, 22.335], [8.522, -7.878, 22.259], [13.645, -5.116, 22.274], [11.909, -8.073, 22.354], [3.518, -2.19, 25.143], [1.83, -5.094, 25.143], [0.143, -2.19, 25.143], [6.894, -2.19, 25.143], [5.206, -5.094, 25.143], [10.269, -2.19, 25.143], [8.582, -5.094, 25.143], [13.645, -7.998, 25.143], [11.957, -5.094, 25.143], [3.518, -4.126, 27.901], [1.83, -1.222, 27.901], [0.142, -4.126, 27.901], [6.894, -4.126, 27.901], [5.206, -1.222, 27.901], [10.269, -4.126, 27.901], [8.582, -7.03, 27.901], [13.645, -4.126, 27.901], [11.957, -7.03, 27.901]]}, "work_of_adhesion_is_capped": "The calculated work to part is larger than the metal's own work of cohesion, so the work of adhesion is the latter. The work to part is the interface's, and a margin of under about 0.1 J/m² doesn't settle which would break first.", "notes_on_the_results": {"warnings": ["The ceramic's top, from which the height is taken, is at its highest Si, and 0.36 Å above the bare face's. Of the atoms in its outer 1 Å, 6 of 12 Si have risen by 0.11 to 0.93 Å, 4 of 12 N have risen by 0.21 to 0.38 Å, 4 of 12 Si have sunk by 0.12 to 0.14 Å and 4 of 12 N have sunk by 0.12 to 0.13 Å. The rest have kept their heights within 0.1 Å."]}, "run_times": ["search of a film's placings with PET-MAD (148 atoms): 125 s on 16 vCPUs (AMD EPYC).", "r²SCAN+rVV10 relaxation of a slab, 6 runs (36 to 148 atoms): 48 to 4,887 s each on 16 vCPUs (AMD EPYC, Intel Xeon).", "r²SCAN+rVV10 levels of a slab (148 atoms): 79 s on 16 vCPUs (AMD EPYC)."]}